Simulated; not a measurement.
{"formula": "RhAu2Zn2", "space_group": "Cmmm", "property": "Bader charges", "method": {"name": "r²SCAN, with Bader's analysis of the density", "program": "our DFT code", "known_error": "In our tests on over 100 crystals, our DFT code's and VASP's mean charges of an element differed by 0.01 e in the median, and by about 0.3 e at most, in perchlorates, where our DFT code's match a calculation with all the electrons."}, "notes": ["A Bader charge is not an oxidation state: in a salt it's usually smaller, and in an alloy it also counts how the atoms share the space.", "Our own script averages the atoms' charges, and gives any maximum of the density on a bond between two like atoms of a non-metal or metalloid to those atoms.", "Electrons between the atoms, as in an electride, count as an atom's unless the density has a maximum there.", "The values leave out spin–orbit coupling."], "values": {"mean_charges_e": {"Rh": -0.51, "Au": -0.31, "Zn": 0.57}, "mean_basin_volumes_Å3": {"Rh": 16.3, "Au": 20.1, "Zn": 10.6}}, "structure": {"cell": {"a": 3.052, "b": 16.663, "c": 3.05}, "sites": [["Rh", "2a", 0, 0, 0], ["Au", "4i", 0, 0.1798, 0], ["Zn", "4j", 0, 0.4151, 0.5]], "relaxed_in": "r²SCAN", "starting_structure": "a calculated one from the Alexandria database"}, "ground_state": {"method": "r²SCAN", "program": "our DFT code", "energy_above_hull_meV_per_atom": 26, "magnetic_order": "none"}, "run_times": {"this_property": ["Our DFT code, r²SCAN single point with Bader charges (5 atoms, 1,152 k-points): 23 s on 4 vCPUs (AMD EPYC)."]}}